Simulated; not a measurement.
{"formula": "K3Mn2Br8", "space_group": "R-3m", "property": "band gap", "method": {"name": "HSE06, without phonons or spin–orbit coupling", "program": "dft", "known_error": "In our tests HSE06 and r²SCAN disagreed on which magnets are half-metals, as on Co₂MnSi and Co₂FeSi, and we have no test of one spin's gap against measurement."}, "notes": ["HSE06 exaggerates a metal's splitting of the spins, and can make a half-metal of one that really has no such gap, or no moments.", "The calculation keeps the crystal's symmetry, so it could miss a gap that needs orbitals or charges to order, or atoms to pair.", "The remaining notes are on the crystal's structure and ground state.", "r²SCAN+U+rVV10 can choose the wrong magnetic order, or give one to a crystal that really has none."], "caution": "The crystal's structure or ground state is in some doubt; see the notes after the results.", "structure": {"cell": {"a": 7.358, "c": 27.759}, "sites": [["K", "3a", 0, 0, 0], ["K", "6c", 0, 0, 0.2021], ["Mn", "6c", 0, 0, 0.4024], ["Br", "6c", 0, 0, 0.3145], ["Br", "18h", 0.157, 0.843, 0.1038]], "relaxed_in": "r²SCAN+U+rVV10 (U = 1.7 eV on Mn)", "starting_structure": "a calculated one from the Alexandria database"}, "values": {"band_gap_eV": 0.0, "gap_of_one_spin_eV": 5.36, "sizes_of_the_largest_moments_within_atomic_spheres_μB": {"Mn": 4.24}}, "ground_state": {"method": "r²SCAN+U+rVV10", "program": "dft", "energy_above_hull_meV_per_atom": 106, "band_gap_eV": 0.0, "magnetic_order": "ferromagnetic", "kind_of_order_is_decided_in_this_method": false}, "notes_on_the_results": {"notes": ["It is a half-metal in HSE06: the minority spin has a gap of 5.36 eV, with the Fermi level about 0.8 eV above the gap's lower edge.", "In r²SCAN+U+rVV10 it is a half-metal too.", "The remaining notes are on the crystal's structure and ground state.", "The magnetic order is undecided, since the lowest states are too close to rank with confidence.", "The Mn ions lie on a symmetry axis and, by a rough count from the net moment, may have their d level partly filled. Uniform strains that split it led to no clearly lower state, but no run started from a Jahn–Teller distortion that alternates from ion to ion. So r²SCAN+U+rVV10 could have missed a gap that needs such a distortion, or an order of the orbitals or charges.", "The crystal comes out as a metal with its U, which suits insulators: a U favours moments, and an order of charges or orbitals that would open a gap can be missed."]}, "run_times": {"this_property": ["HSE06 single point with band energies (13 atoms, 49 k-points, bands at 7 k-points, spin-polarised): 1.9 min on 16 vCPUs (Intel Xeon).", "HSE06 single point with band energies (13 atoms, 49 k-points, bands at 7 k-points, spin-polarised): 68 s on 32 vCPUs (Intel Xeon).", "PBEsol+U single point, 2 runs (13 atoms, 2×2×2 k-mesh, spin-polarised): 9 s each on 4 vCPUs (Intel Xeon).", "PBEsol+U search for the lowest filling of the orbitals (13 atoms, 2×2×2 k-mesh, spin-polarised, light settings): 16 s on 4 vCPUs (Intel Xeon).", "Together these used 69 vCPU-minutes."]}}